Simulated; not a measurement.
{"formula": "Mg2VWO6", "space_group": "P2_1/c", "property": "magnetic ground state among collinear orders", "method": {"name": "r²SCAN+U (U = 1 eV on V and 3 eV on W)", "program": "dft", "known_error": "On oxides and halides with a U in our tests, it told rightly whether a magnet has a net moment or is an antiferromagnet in 158 of 184, missed measured ordered moments by 0.3 μB on average, and gave an order to 10 of 11 that really have none. Its competing phases and elements may have used any of our builds. Put on one zero, their energies agreed within 0.13 meV per atom in nine of ten, but about one magnetic run in fifty ended in another state."}, "notes": ["The moments are spins alone, and a site's is that within a sphere whose radius is about 0.4 of its atom's shortest bond. That holds only a third to three quarters of a 4d or 5d ion's spin.", "The values with spin–orbit coupling rest on a further run, with no atom moved and the spins started along c. All the others leave it out.", "The gap in r²SCAN+U may be too narrow, but a U on Mo or W can also open a gap in a crystal that is really a metal.", "The magnetic orders were compared without spin–orbit coupling, which is strong on W, and can change which is lowest."], "caution": "Some of these results are doubtful; see the notes after them.", "values": {"magnetic_order": "antiferromagnetic", "kind_of_order_is_decided_in_this_method": true, "net_moment_μB_per_formula_unit": 0.0, "site_moments_μB": {"V": [1.53, -1.53], "W": [0.43, -0.43]}, "with_spin_orbit": {"sizes_of_spin_moments_μB": {"V": 1.53, "W": 0.42}}, "without_it_on_the_same_k_points": {"sizes_of_spin_moments_μB": {"V": 1.53, "W": 0.43}}, "list_of_orders": [{"order": "the ground state's order (spins opposed in none of the V–W pairs at 3.69 Å, all at 3.77 Å and none of the V–V pairs at 5.15 Å)", "energy_meV_per_magnetic_atom": -17.7}, {"order": "spins opposed in none of the V–W pairs at 3.69 Å, half at 3.77 Å and none of the V–V pairs at 5.15 Å", "energy_meV_per_magnetic_atom": -8.2}, {"order": "spins opposed in half of the V–W pairs at 3.69 Å, all at 3.77 Å and all of the V–V pairs at 5.15 Å", "energy_meV_per_magnetic_atom": -2.3}, {"order": "parallel spins", "energy_meV_per_magnetic_atom": 0}, {"order": "V opposed to W (spins opposed in all of the V–W pairs at 3.69 Å, all at 3.77 Å and none of the V–V pairs at 5.15 Å)", "energy_meV_per_magnetic_atom": 15.4}]}, "structure": {"cell": {"a": 5.155, "b": 5.27, "c": 9.129, "beta": 124.25}, "sites": [["Mg", "4e", 0.2483, 0.0469, 0.7471], ["V", "2a", 0, 0, 0], ["W", "2d", 0.5, 0, 0.5], ["O", "4e", 0.1083, 0.1841, 0.4338], ["O", "4e", 0.2689, 0.6914, 0.4332], ["O", "4e", 0.3754, 0.0725, 0.2508]], "relaxed_in": "r²SCAN+U (U = 1 eV on V and 3 eV on W)", "starting_structure": "a calculated one from the Alexandria database"}, "ground_state": {"method": "r²SCAN+U", "program": "dft", "energy_above_hull_meV_per_atom": 94}, "notes_on_the_results": {"notes": ["By their coarse meshes of k-points, the list's energies can be several meV off.", "Another structure of this formula, one from the Materials Project in space group R3, lies 17 meV per atom below the crystal.", "The lowest calculated mixture of competing phases rests on the fitted energy of W, with which that metal's compounds are usually off by 0.1 eV for each of its atoms, and seldom by over 0.3. Alloys and other metal-rich compounds of W are left out in r²SCAN+U, and one of them might lower the mixture.", "Spins are parallel out to 3.69 Å, and opposed in all of the V–W pairs at 3.77 Å and in none of the V–V pairs at 5.15 Å. The spins form alternating (001) layers, 3.8 Å apart.", "This is the lowest state found from 15 collinear starts. The list's distances and energies, per V or W atom, are from rougher runs with fewer k-points, on the structure relaxed from parallel spins. With the two compared states relaxed and with the full k-points, this state lies 18.5 meV per V or W atom below parallel spins. The list leaves out further states, from −2.2 up.", "The electrons with a U may settle in several states, and this is the lowest that a search found in this cell."]}}